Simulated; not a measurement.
{"formula": "PdP2O6", "space_group": "C2/c", "property": "Seebeck coefficient against doping and temperature", "of": {"carriers": "electrons"}, "method": {"name": "Boltzmann equation at a constant relaxation time, on r²SCAN's bands with spin–orbit coupling", "program": "The DFT code and BoltzTraP2 26.3.1", "known_error": "In our only tests with gaps over 1 eV in r²SCAN, on three oxides and TiCoSb, whose gaps reach 2.2 eV, it fell short of all 14 measured coefficients, typically by a third."}, "notes": ["BoltzTraP2 interpolated the bands from 62 k-points that symmetry leaves distinct, and misses further points near the edges by about 1 meV.", "Each mass is that of one parabolic band with as many electrons and the same conductivity or Seebeck coefficient.", "The values without an axis are for grains of all orientations side by side. In so low a symmetry the axes are the conductivity's principal ones, which are found anew at each doping and temperature.", "While one sign of carrier conducts, the coefficient depends on how the relaxation time changes with energy, and not on its length. The second set of values has scattering in proportion to the density of states, which in doped crystals missed measurements by more, nearly always falling short, and sometimes had the wrong sign.", "Doping only moves the Fermi level in the static crystal's bands, which is crude at 10²¹ per cm³. Phonon drag and polarons are left out, and whether the crystal can be so doped or so heated isn't calculated.", "The remaining notes are on the crystal's structure and ground state.", "In our tests on compounds of Rh, Ir, Pd, Pt or Au with oxygen or a halogen, the gap in r²SCAN was typically 30 to 50% narrower than HSE06's, which may itself be too wide."], "caution": "Some of these results are doubtful; see the notes after them.", "structure": {"cell": {"a": 8.902, "b": 12.071, "c": 4.596, "beta": 96.81}, "sites": [["Pd", "4e", 0, 0.2265, 0.25], ["P", "8f", 0.2315, 0.4235, 0.4433], ["O", "8f", 0.1053, 0.107, 0.4964], ["O", "8f", 0.1127, 0.3419, 0.5023], ["O", "8f", 0.1995, 0.4648, 0.1139]], "relaxed_in": "r²SCAN", "starting_structure": "a calculated one from the Alexandria database"}, "values": {"net_doping_per_cm3": [1e+18, 1e+19, 1e+20, 1e+21], "seebeck_coefficient_microvolt_per_K": {"300 K": [-691, -493, -297, -120], "600 K": [-768, -569, -371, -176], "900 K": [-796, -597, -399, -199]}, "seebeck_coefficient_with_scattering_by_density_of_states_microvolt_per_K": {"300 K": [-627, -429, -234, -57], "600 K": [-714, -516, -318, -124], "900 K": [-756, -558, -359, -161]}, "seebeck_coefficient_by_axis_microvolt_per_K": {"best conducting": {"300 K": [-696, -498, -302, -128], "600 K": [-775, -576, -378, -184], "900 K": [-801, -603, -404, -204]}, "second": {"300 K": [-686, -488, -292, -112], "600 K": [-759, -561, -363, -167], "900 K": [-788, -590, -391, -191]}, "third": {"300 K": [-692, -494, -297, -112], "600 K": [-768, -570, -372, -178], "900 K": [-800, -602, -403, -205]}}, "conductivity_over_relaxation_time_1e18_per_ohm_m_s": {"300 K": [0.0064, 0.063, 0.62, 5.0], "600 K": [0.0036, 0.036, 0.36, 3.1], "900 K": [0.0024, 0.024, 0.23, 2.1]}, "conductivity_over_relaxation_time_by_axis_1e18_per_ohm_m_s": {"best conducting": {"300 K": [0.0093, 0.093, 0.91, 7.4], "600 K": [0.0056, 0.056, 0.55, 4.8], "900 K": [0.0038, 0.037, 0.37, 3.4]}, "second": {"300 K": [0.0087, 0.087, 0.85, 6.6], "600 K": [0.0047, 0.047, 0.46, 3.9], "900 K": [0.0029, 0.029, 0.29, 2.6]}, "third": {"300 K": [0.0011, 0.011, 0.11, 0.84], "600 K": [0.00061, 0.0061, 0.06, 0.51], "900 K": [0.0004, 0.004, 0.04, 0.36]}}, "fermi_level_above_the_conduction_band_bottom_eV": {"300 K": [-0.15, -0.09, -0.03, 0.05], "600 K": [-0.37, -0.25, -0.13, 0.0], "900 K": [-0.6, -0.42, -0.24, -0.06]}, "conductivity_mass_in_electron_masses": {"300 K": [4.4, 4.4, 4.5, 5.7], "600 K": [7.8, 7.8, 7.9, 9.2], "900 K": [12, 12, 12, 13]}, "seebeck_mass_in_electron_masses": {"300 K": [4.6, 4.6, 4.6, 4.5], "600 K": [4.2, 4.2, 4.2, 3.9], "900 K": [3.5, 3.5, 3.4, 3.2]}, "highest_power_factor_over_relaxation_time_1e10_W_per_m_K2_s": {"300 K": 8.0, "600 K": 9.6, "900 K": 8.3}, "doping_at_that_power_factor_per_cm3": {"300 K": 5e+20, "600 K": 8e+20, "900 K": 1e+21}, "seebeck_coefficient_at_that_power_factor_microvolt_per_K": {"300 K": -169, "600 K": -192, "900 K": -199}, "gap_of_these_bands_eV": 2.07}, "ground_state": {"method": "r²SCAN", "program": "dft", "energy_above_hull_meV_per_atom": 29, "magnetic_order": "none"}, "notes_on_the_results": {"notes": ["The bands have a gap of 2.07 eV, against a gap of 2.12 eV without spin–orbit coupling.", "Within 0.3 eV of their bottom, the conduction bands have minima at Γ (one valley) and at the zone-boundary point k = (0, 1, 0.5) (one valley, 0.14 eV higher). Here k is in the reciprocal axes of the conventional cell. Valleys with a barrier of under 15 meV between them count as one.", "The highest power factor is sought among the dopings of 10¹⁷ to 10²¹ per cm³ that give the coefficient the carriers' own sign, and leave the Fermi level within 0.5 eV of the gap. At 900 K it is still rising at one of those limits.", "The remaining notes are on the crystal's structure and ground state.", "The crystal lies 29 meV per atom above another structure of this formula, a measured one (COD 1530535) in space group Pmna."]}, "run_times": {"this_property": ["r²SCAN+SOC single point with band energies, 2 runs (18 atoms, 45 k-points): 11 s (bands at 54 k-points) and 17 s (bands at 48 k-points) on 16 vCPUs.", "BoltzTraP2, band interpolation and Boltzmann transport (18 atoms, 10 bands, 62 irreducible k-points): 3 s on 4 vCPUs (AMD EPYC).", "BoltzTraP2, band interpolation and search for valleys (18 atoms, 10 bands, 62 irreducible k-points): 2 s on 4 vCPUs (AMD EPYC).", "Together these used 7.8 vCPU-minutes."]}}